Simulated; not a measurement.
{"formula": "Mg2Au4GaSn", "space_group": "R-3m", "property": "Mössbauer parameters", "of": {"nucleus": "197Au"}, "method": {"name": "r²SCAN", "program": "dft", "known_error": "Those of linear gold(I) were 11 to 38% too small, and those of square-planar gold(III) up to 1.9 mm/s off, most of all where the measured one is near zero."}, "notes": ["Spin–orbit coupling is left out, which can move the gradients at and beside Au and Sn. In our tests it moved some heavy elements' by next to nothing, and Bi's in Bi₂Se₃ by over half.", "The line was fitted to shifts from −1.47 to +2.45 mm/s, so one outside that range may be further off."], "caution": "Some of these results are doubtful; see the notes after them.", "values": {"sites": {"Au1": {"isomer_shift_mm_per_s": null, "quadrupole_splitting_mm_per_s": -0.02}, "Au2": {"isomer_shift_mm_per_s": null, "quadrupole_splitting_mm_per_s": 0.57, "Vzz_1e21_V_per_m2": 5.4, "asymmetry": 0, "Vzz_axis": "along c (along its bonds to Mg and Sn)"}}}, "structure": {"cell": {"a": 4.651, "c": 23.408}, "sites": [["Mg", "6c", 0, 0, 0.2501], ["Au", "6c", 0, 0, 0.1167], ["Au", "6c", 0, 0, 0.3684], ["Ga", "3a", 0, 0, 0], ["Sn", "3b", 0, 0, 0.5]], "relaxed_in": "r²SCAN", "starting_structure": "a calculated one from the Alexandria database"}, "ground_state": {"method": "r²SCAN", "program": "dft", "energy_above_hull_meV_per_atom": 95, "magnetic_order": "none"}, "notes_on_the_results": {"notes": ["The parameters are for atoms at rest. Velocities are for the γ ray of 77.3 keV. The splitting has the sign of eQVzz, for the ground level's tabulated quadrupole moment Q of +547 mb (Stone, IAEA, INDC(NDS)-0833, 2021). A site's number counts its element's sites in the structure's order.", "At Au1 the isomer shift comes out as +4.39 mm/s.", "At Au1, a coarser mesh of k-points changes the quadrupole splitting by 0.01 mm/s.", "So its gradient, in 10²¹ V/m², isn't given as a value: Vzz = −0.165 along c (towards a neighbouring Ga) and η = 0.", "At Au2 the isomer shift comes out as +3.00 mm/s.", "By Löwdin's projections in the DFT code, Au1's d orbitals hold 9.74 electrons, and dxy + dx²−y² − (dxz + dyz)/2 − dz² is +0.01, with z along the axis of Vzz; Au2's d orbitals hold 9.74 electrons, and dxy + dx²−y² − (dxz + dyz)/2 − dz² is −0.01, with z along the axis of Vzz. These counts move charge from anions to cations, so they compare only between sites with like neighbours, and to about 0.03 electron. A positive imbalance makes Vzz more positive, but uneven p orbitals, which aren't counted, often outweigh it.", "The isomer shift is against a source in Pt, from the density at the nucleus by a straight line that is fitted to the measured shifts of 12 sites. It misses those by nearly a fifth of their range, so the shift isn't given as a value."]}, "run_times": {"this_property": ["r²SCAN single point with electric field gradients (8 atoms, 2,916 k-points): 3.0 min on 4 vCPUs (Intel Xeon).", "r²SCAN single point with electric field gradients on a coarser k-mesh as a check (8 atoms, 1,372 k-points): 85 s on 4 vCPUs (Intel Xeon).", "r²SCAN single point (8 atoms, 784 k-points): 28 s on 4 vCPUs (AMD EPYC).", "Together these used 20 vCPU-minutes."]}}